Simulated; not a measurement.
{"formula": "PtAs2", "space_group": "Pa-3", "property": "surface energy and band edges", "of": {"face": "(1 0 0)", "termination": "As, with Pt at 0.70 Å beneath it as cut"}, "method": {"name": "r²SCAN on a slab, with HSE06 for the band edges that are marked so", "program": "dft", "known_error": "In our tests on ten faces, ionisation energies were on average 0.4 eV off in HSE06 and 0.8 in r²SCAN, and up to 1.1 and 1.7 too low (MgO), and seven faces' affinities 0.3 and 0.4 eV off on average, and up to 0.9 and 1.2; the surface energy is untested."}, "notes": ["The band edges given are the crystal's own.", "The surface stress is rough: in our test on one face of a metal, it went from 0.8 to 1.9 N/m with the mesh and the thickness.", "The cut breaks 11.1 Pt–As (2.51 Å) bonds per nm², for the two new faces together.", "The slab is bare and stoichiometric. A learned potential (PET-OMat) chose its cut and starting positions, from which r²SCAN relaxed it, with its middle held. A reconstruction may have been missed.", "The values leave out spin–orbit coupling."], "caution": "Some of these results are doubtful; see the notes after them.", "structure": {"cell": {"a": 6.009}, "sites": [["Pt", "4a", 0, 0, 0], ["As", "8c", 0.384, 0.384, 0.384]], "relaxed_in": "r²SCAN", "starting_structure": "a measured one from the Crystallography Open Database", "slab": {"atoms": 36, "thickness_A": 18.0, "surface_cell": {"a": 6.01, "b": 6.01, "gamma": 90.0}}}, "values": {"surface_energy_J_per_m2": 1.25, "ionisation_energy_eV": 5.39, "electron_affinity_eV": 5.03, "ionisation_energy_hse06_eV": 5.51, "electron_affinity_hse06_eV": 4.89, "work_function_eV": 5.12, "gap_at_face_eV": 0.0, "tensile_surface_stress_averaged_over_directions_N_per_m": -1.0, "outer_atoms_move_out_from_slab_middle_A": {"As": -0.07}}, "ground_state": {"method": "r²SCAN", "program": "dft", "energy_above_hull_meV_per_atom": 0, "magnetic_order": "none"}, "notes_on_the_results": {"notes": ["The face has states of its own at the Fermi level. Moments or a larger reconstruction could open a gap and lower the energy.", "HSE06 was run on a mesh that is coarse for a slab with no gap, so its band edges are less sure.", "The final run, on a finer mesh than the relaxation's, leaves forces of up to 0.09 eV/Å, so the moves are rough.", "The remaining notes are on the crystal's structure and ground state.", "In r²SCAN, a gap as narrow as this crystal's is often half the real one, or less."]}, "run_times": {"this_property": ["The learned potential PET-OMat, first guess at the structure, which DFT may not use (12 atoms): 8 s on 4 vCPUs (AMD EPYC).", "The learned potential PET-OMat, screening and relaxations of candidate slabs, 3 runs (at most 128 atoms): from 82 s (1 face) to 4.5 min (8 faces) on 16 vCPUs (AMD EPYC), summing to 7.8 min.", "r²SCAN relaxation in a fixed cell, 7 runs (cell with vacuum): from 24 s (36 atoms, 9 k-points, 6 steps) to 70 s (60 atoms, 25 k-points, 5 steps) on 16 vCPUs (AMD EPYC), summing to 4.8 min.", "r²SCAN single point, 7 runs: from 14 s (12 atoms, 160 k-points) to 2.3 min (12 atoms, 931 k-points) on 4 vCPUs (AMD EPYC), summing to 5.5 min.", "r²SCAN single point, 5 runs (cell with vacuum): from 19 s (36 atoms, 49 k-points) to 69 s (60 atoms, 20 k-points) on 16 vCPUs (AMD EPYC), summing to 3.5 min.", "r²SCAN single point with band energies, 2 runs (bands at 16 k-points, cell with vacuum): 43 s (36 atoms, 25 k-points) and 2.3 min (60 atoms, 20 k-points) on 16 vCPUs (AMD EPYC).", "r²SCAN single point with band energies (12 atoms, 5×5×5 k-mesh, bands at 1 k-point): 8 s on 4 vCPUs (AMD EPYC).", "HSE06 single point with band energies (12 atoms, 5×5×5 k-mesh, bands at 3 k-points): 46 s on 16 vCPUs (AMD EPYC).", "HSE06 single point, 3 runs (cell with vacuum): from 57 s (24 atoms, 9 k-points) to 2.2 min (36 atoms, 9 k-points) on 16 vCPUs (AMD EPYC), summing to 5.0 min.", "Together these used 7.0 vCPU-hours.", "These runs were for 3 cuts of its faces together."]}}